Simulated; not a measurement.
{"formula": "Mn2FeB2", "space_group": "Cmmm", "property": "magnetic ground state among collinear orders", "method": {"name": "r²SCAN", "program": "dft", "known_error": "On metals of V to Ni other than oxides and halides in our tests, it told rightly whether a magnet has a net moment or is an antiferromagnet in 82 of 96, made strong magnets' net moments 14% too large on average, and gave moments to 13 of 22 that have no magnetic order. Its competing phases and elements may have used any of our builds. Put on one zero, their energies agreed within 0.13 meV per atom in nine of ten, but about one magnetic run in fifty ended in another state."}, "notes": ["The moments are spins alone, and a site's is that within a sphere whose radius is about 0.4 of its atom's shortest bond.", "Moments that are too large can reverse the polarisation's sign, as they do in iron.", "r²SCAN puts the magnetic metals Cr, Fe and Co too low in energy beside many of their compounds, so one that has been made can seem unstable, most of all where that element is among its competing phases.", "In our tests r²SCAN made most magnetic metals' net moments too large, a few by over half. A weak moment can be several times too large, and even a large one may not be real."], "caution": "Some of these results are doubtful; see the notes after them.", "values": {"magnetic_order": "ferromagnetic", "kind_of_order_is_decided_in_this_method": true, "net_moment_μB_per_formula_unit": 6.69, "magnetisation_T": 1.72, "site_moments_μB": {"Mn": 2.2, "Fe": 2.57, "B": -0.11}, "spin_polarisation_at_fermi_level_percent": -5, "list_of_orders": [{"order": "parallel spins", "energy_meV_per_magnetic_atom": 0}, {"order": "spins opposed in none of the Fe–Mn pairs at 2.55 Å, all of the Mn–Mn pairs at 2.75 Å and none at 3.00 Å", "energy_meV_per_magnetic_atom": 35}, {"order": "spins opposed in half of the Fe–Mn pairs at 2.55 Å, none of the Mn–Mn pairs at 2.75 Å and all at 3.00 Å (2.0 μB on Fe)", "energy_meV_per_magnetic_atom": 113}, {"order": "Fe opposed to Mn (spins opposed in all of the Fe–Mn pairs at 2.55 Å, none of the Mn–Mn pairs at 2.75 Å and none at 3.00 Å)", "energy_meV_per_magnetic_atom": 304}]}, "structure": {"cell": {"a": 2.926, "b": 10.662, "c": 2.905}, "sites": [["Mn", "4i", 0, 0.1406, 0], ["Fe", "2c", 0.5, 0, 0.5], ["B", "4j", 0, 0.2966, 0.5]], "relaxed_in": "r²SCAN", "starting_structure": "a calculated one from the Open Quantum Materials Database"}, "ground_state": {"method": "r²SCAN", "program": "dft", "energy_above_hull_meV_per_atom": 67}, "notes_on_the_results": {"notes": ["By their coarse meshes of k-points, the list's energies can be several meV off.", "The polarisation is averaged over about 0.1 eV, and is negative since it favours the minority spin.", "Another structure of this formula, one from Alexandria in space group P4/mbm, lies 31 meV per atom below the crystal.", "This is the lowest state found from 20 collinear starts. The list's distances and energies, per Mn or Fe atom, are from rougher runs with fewer k-points, on the structure relaxed from parallel spins. With the two compared states relaxed and with the full k-points, the best other state lies 31 meV per Mn or Fe atom higher. The list leaves out further states, from +137 up."]}}